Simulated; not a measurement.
{"formula": "Sr4MnTiO8", "space_group": "Cmmm", "property": "vacancy", "of": {"defect": "Mn vacancy", "charge": 0}, "method": {"name": "r²SCAN+U (U = 1.7 eV on Mn and 1.4 eV on Ti) supercell, relaxed in a fixed cell", "program": "dft", "known_error": ""}, "notes": ["It is in an antiferromagnetic supercell of 84 atoms that repeats every 10.3 Å.", "With a U, the energy of elemental Mn has a shift that is fitted to measured formation enthalpies.", "In the compound the chemical potential of Mn is at most its element's, and wherever it is lower, the vacancy costs less by as much.", "Only the neutral defect was calculated, though in a crystal with a gap a charged one may cost less.", "The remaining notes are on the crystal's structure and ground state.", "In our tests on oxides, the gap in r²SCAN with a U missed measured ones by 0.5 eV on average, and was about as often too wide as too narrow.", "r²SCAN+U can choose the wrong magnetic order, or give one to a crystal that really has none."], "values": {"formation_energy_with_its_atom_put_in_its_element_eV": 10.15, "element_as": "Mn's fitted energy", "change_of_net_moment_muB": 3.0}, "structure": {"cell": {"a": 5.424, "b": 12.557, "c": 5.423}, "sites": [["Sr", "4i", 0, 0.3544, 0], ["Sr", "4j", 0, 0.1445, 0.5], ["Mn", "2a", 0, 0, 0], ["Ti", "2c", 0.5, 0, 0.5], ["O", "4i", 0, 0.1553, 0], ["O", "4j", 0, 0.342, 0.5], ["O", "8o", 0.2466, 0, 0.2461]], "relaxed_in": "r²SCAN+U (U = 1.7 eV on Mn and 1.4 eV on Ti)", "starting_structure": "a calculated one, made by putting other elements into a structure from the Materials Project or the Crystallography Open Database and relaxing it with the learned potential PET-OMat"}, "ground_state": {"method": "r²SCAN+U", "program": "dft", "energy_above_hull_meV_per_atom": 0, "magnetic_order": "antiferromagnetic"}, "notes_on_the_results": {"notes": ["Relaxing moves the nearest atoms: 6 O by between 0.28 Å inwards and 0.24 Å outwards. That counts only the distance from the site, and the whole move is up to 1.34 Å. The distances that shorten by 0.4 Å or more, to under 3.6 Å, are 1 O–O from 2.72 to 1.33 Å and 1 O–O from 3.78 to 3.33 Å.", "The crystal's gap in r²SCAN+U is 2.13 eV, and the vacancy leaves 1.0 empty states in it, about 0.7 eV above the valence band, and 1.0 empty states in it, about 1.2 eV above the valence band.", "If Mn's charge in the crystal is +4, as was assumed, its vacancy leaves four holes. A U can hold them on single atoms, so relaxations were started with them on chosen atoms, and with none chosen. In the lowest, no single atom with a U takes up much of them. Of the three starts, two ended in that state. The start on 2 Mn at 5.4 Å and 2 Mn at 6.8 Å ended with them on no single atom with a U, 0.42 eV higher. No start put a lone hole on a single anion. Other placements may be lower.", "A learned potential (PET-OMat) gave DFT its first guess. It also pushed the atoms around this vacancy to look for other minima, and the lowest that it reached in that way led DFT to the form that counts. Such a search can miss a still lower one. Four further starting structures for DFT had a new bond between two of the vacancy's anions, or one anion moved into the empty site. Those gave no clearly lower form. Also relaxed: the same site from a starting structure with an anion in the empty site, 0.02 eV higher (its largest move is O's 1.55 Å, its shortest new contact is O–O at 1.44 Å and its highest filled level lies about 0.7 eV above the valence band); the same site from a starting structure with bonded anions, 0.26 eV higher (its largest move is O's 1.30 Å and its shortest new contact is O–O at 1.37 Å); the same site from its first guess, 0.71 eV higher (its largest move is O's 0.28 Å); the same site from a starting structure with bonded anions, 0.82 eV higher."]}, "run_times": {"this_property": ["The learned potential PET-OMat, relaxations of a supercell with a vacancy (83 atoms, 1 defect position): 65 s on 16 vCPUs (AMD EPYC).", "r²SCAN+U relaxation in a fixed cell, 19 runs (6 k-points, spin-polarised): from 55 s (83 atoms, 6 steps) to 4.3 min (83 atoms, 19 steps) on 16 vCPUs, summing to 46 min.", "r²SCAN+U single point (28 atoms, 18 k-points, spin-polarised): 28 s on 4 vCPUs (AMD EPYC).", "r²SCAN+U single point, 3 runs (spin-polarised): from 15 s (28 atoms, 54 k-points) to 2.7 min (83 atoms, 18 k-points) on 16 vCPUs (AMD EPYC), summing to 5.2 min.", "Together these used 14 vCPU-hours.", "Its runs, timed or not, include those on the perfect crystal, but not any shared ones behind its element's energy."]}}